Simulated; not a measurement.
{"formula": "Hf4AuZn", "space_group": "P4/mmm", "property": "orbital make-up of the electronic states", "method": {"name": "r²SCAN, with Löwdin's projections of the states", "program": "our DFT code", "known_error": "In our tests on 61 crystals, our DFT code and VASP agreed within 0.05 eV on a centre and 1 point on a share nine times in ten, but another choice of orbitals often changes a share by 10 to 60% of itself, and typically moves a centre by 0.1 eV, or by 0.3 for an early metal's d and 0.7 for a metal's p."}, "notes": ["Our DFT code projects the states on free atoms' orbitals, made orthogonal by Löwdin's method, and our own script averages over energy, so counts and shares are approximate.", "A shell's centre is the mean energy of the middle 80% of its filled states, over all its element's atoms, and its marks are the means around their 10% and 90% points. Its count includes its share of the bonds, so a formally empty shell has one too.", "In our tests against measurement (in arXiv:1505.05245 and arXiv:2007.11150), r²SCAN put the d states of Zn and Cd 1.6 to 3.2 eV too high.", "Energies are from the Fermi level, and states are counted down to −12 eV, or −17 for Hf 5d and Zn 3d. A shell may have gaps between its marks, so its centre is a mean and needn't be a level. Weight in a distant band can pull a mark far out, and the centre too.", "Densities of states are of both spins, and are converged to about 5%, except beside narrow peaks and in dips. Those at the Fermi level are averaged over about 0.1 eV, so beside a steep edge they take in its tail.", "The rest of the states lies in shells that aren't named, such as most elements' outer s, or in no orbital, as between the atoms. Most metals' empty p shells aren't projected on, so their neighbours' counts and shares take in part of that weight.", "These states are calculated without spin–orbit coupling, which would split Au 5d and Hf 5d."], "values": {"filled_shells": {"Hf 5d": {"electrons_per_atom": 3.1, "centre_eV": -1.91, "lower_mark_eV": -5.1, "upper_mark_eV": -0.6}, "Au 5d": {"electrons_per_atom": 9.5, "centre_eV": -5.48, "lower_mark_eV": -6.3, "upper_mark_eV": -3.9}, "Zn 3d": {"electrons_per_atom": 9.9, "centre_eV": -7.44, "lower_mark_eV": -7.6, "upper_mark_eV": -7.3}}, "states_at_the_fermi_level_per_eV_per_atom": 0.55, "mean_states_per_eV_per_atom_in_ranges_from_the_fermi_level": {"−1.5 to 0 eV": 0.82, "−0.3 to 0 eV": 0.4, "0 to 0.3 eV": 0.58, "0 to 1.5 eV": 0.69}, "shares_at_the_fermi_level_percent": {"Hf 5d": 71, "Au 5d": 2, "the rest": 26}, "states_at_the_fermi_level_per_eV_per_atom_of_its_element": {"Hf 5d": 0.58, "Au 5d": 0.07, "Zn 3d": 0.014}}, "structure": {"cell": {"a": 3.235, "c": 11.401}, "sites": [["Hf", "2g", 0, 0, 0.3453], ["Hf", "2h", 0.5, 0.5, 0.1655], ["Au", "1a", 0, 0, 0], ["Zn", "1d", 0.5, 0.5, 0.5]], "relaxed_in": "r²SCAN", "starting_structure": "a guess, made by putting other elements into a structure that a learned potential had relaxed, and scaling its cell"}, "ground_state": {"method": "r²SCAN", "program": "our DFT code", "energy_above_hull_meV_per_atom": 0, "magnetic_order": "none"}, "notes_on_the_results": {"notes": ["Within 1.5 eV of the Fermi level the density of states, per eV and atom and averaged over about 0.1 eV, is highest (1.62) at −0.95 eV. It stays above half of that from −1.63 to −0.73 eV, which reaches beyond those 1.5 eV. Within 1.5 eV of the Fermi level it is lowest (0.38) at −0.20 eV."]}, "run_times": {"this_property": ["Our DFT code, r²SCAN single point with density of states (6 atoms, 363 k-points, 2,400-point k-mesh for the density of states): 48 s on 4 vCPUs (AMD EPYC)."]}}